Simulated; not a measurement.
{"material": "amorphous Si₉₁Sr₉ oxynitride with 67% N", "nominal_atomic_percent": {"N": 39.44, "O": 19.42, "Si": 37.44, "Sr": 3.7}, "how_its_cells_were_made": "The learned potential PET-MAD-S 1.6 cooled 6 melts of about 101 atoms (starting temperature 3900 to 4300 K) at 86 to 95 K/ps, with its pressure corrected to DFT's, to 45% of their starting temperature, and then to 300 K in a few ps. VASP, in r²SCAN+rVV10 without spin, then relaxed each glass's atoms and volume at 0 K. Springs kept the hot anions from pairing. So fast a quench leaves more disorder than a real glass has, and the composition may really crystallise or unmix.", "cell": "Number 5 of 6. One cell's values scatter about the glass's.", "atoms_in_the_cell": {"N": 40, "O": 20, "Si": 38, "Sr": 4}, "structure": {"method": "A learned potential's quench, last relaxed in r²SCAN+rVV10 by our DFT code.", "cubic_cell_side_angstrom": 10.869, "positions_angstrom": {"N": [[6.56, 7.25, 0.57], [5.36, 0.51, 2.14], [8.2, 0.43, 2.61], [1.81, 6.54, 5.62], [5.72, 5.05, 3.37], [9.7, 10.14, 6.92], [0.85, 4.2, 6.7], [4.37, 2.46, 3.97], [7.82, 4.89, 1.18], [3.44, 8.99, 6.19], [3.53, 3.72, 6.24], [0.36, 10.27, 9.2], [9.67, 2.56, 0.98], [3.97, 6.21, 1.59], [8.34, 3.76, 7.51], [1.31, 2.64, 4.56], [10.75, 5.3, 4.11], [7.95, 7.88, 6.98], [2.41, 2.69, 8.51], [10.54, 3.38, 9.23], [1.4, 8.0, 10.34], [8.36, 9.72, 4.92], [7.79, 1.36, 6.29], [1.13, 1.59, 10.71], [6.39, 8.92, 2.97], [8.97, 7.69, 0.51], [5.69, 4.83, 8.07], [7.73, 3.39, 9.8], [4.3, 8.82, 0.78], [7.95, 6.06, 9.31], [5.23, 2.06, 7.32], [7.59, 8.81, 9.23], [6.51, 3.72, 5.57], [5.79, 10.24, 7.43], [3.54, 9.73, 9.16], [3.25, 6.25, 7.55], [10.19, 7.58, 8.94], [2.89, 4.76, 3.66], [3.23, 0.53, 6.7], [5.99, 0.29, 4.73]], "O": [[9.37, 3.4, 5.16], [1.21, 10.64, 4.99], [0.85, 7.67, 3.27], [9.04, 1.15, 8.84], [6.75, 9.97, 0.52], [9.97, 1.11, 4.87], [2.01, 10.23, 0.62], [3.41, 10.74, 3.94], [1.36, 8.41, 7.47], [10.11, 10.71, 0.69], [1.69, 3.83, 0.11], [4.03, 2.3, 10.62], [10.14, 7.63, 5.44], [0.22, 0.95, 2.7], [5.45, 7.65, 7.89], [6.98, 2.2, 0.82], [0.19, 1.57, 7.37], [4.52, 6.37, 9.99], [6.91, 2.64, 3.23], [10.56, 5.71, 0.23]], "Si": [[7.19, 10.13, 3.79], [6.63, 8.76, 7.81], [4.84, 7.2, 0.56], [8.19, 3.38, 0.59], [10.29, 0.3, 8.12], [8.96, 0.25, 5.72], [9.14, 8.71, 6.07], [0.78, 3.01, 7.94], [0.05, 3.98, 5.07], [5.32, 3.72, 6.79], [0.46, 6.83, 4.54], [7.38, 4.64, 8.62], [0.68, 8.62, 8.89], [6.16, 0.76, 6.4], [2.87, 9.16, 10.62], [2.75, 10.37, 5.39], [4.7, 0.79, 3.71], [10.56, 7.21, 10.61], [5.55, 9.66, 1.7], [2.5, 2.5, 10.25], [8.06, 3.06, 6.02], [4.19, 5.53, 3.05], [3.45, 2.11, 7.26], [7.96, 6.23, 0.2], [9.7, 0.91, 1.85], [6.87, 1.38, 2.21], [0.69, 10.85, 10.79], [3.96, 9.99, 7.58], [8.99, 2.79, 8.8], [0.58, 1.1, 4.27], [2.93, 3.3, 4.44], [2.3, 5.16, 6.55], [7.53, 8.61, 0.05], [8.56, 7.5, 8.57], [4.73, 6.28, 8.38], [2.53, 7.63, 6.68], [5.82, 3.52, 4.02], [0.19, 3.01, 10.84]], "Sr": [[7.87, 6.59, 3.23], [1.37, 5.79, 1.9], [5.22, 4.19, 0.53], [5.83, 0.81, 9.81]]}}, "density": {"method": "The volume that VASP's r²SCAN+rVV10 gave after the learned potential's quench.", "known_error": "It was 4% from the measured density (root mean square) in 45 oxide glasses and dense films.", "g_per_cm3": 2.97}, "thermal_conductivity": {"method": "Calculated by the harmonic theory of Allen and Feldman, in r²SCAN+rVV10 without spin, by our plane-wave PAW DFT code. That relaxed the cell's atoms again at its volume, to 0.003 eV/Å, and found its force constants by perturbation theory, at 500 eV and Γ. They were interpolated to 4×4×4 wavevectors, with the long-ranged forces of the Born charges. A mode's diffusivity sums its couplings to the others by the heat flux, and we gave that sum's delta function a Gaussian's standard deviation of 1.6 meV, which is four spacings of the lower half of the modes. The modes have Bose–Einstein statistics, and the structure is frozen at every temperature. Anharmonicity, the long free paths of sound waves, any electrons' heat and a film's interfaces are left out.", "known_error": "It usually reads low, and it failed its check on films. For about 55 bulk oxide glasses at room temperature, it gave a median 0.8 of the measured value, and 0.65 to 1.1 for eight in ten. About a quarter of those were measured as diffusivities, which we multiplied by our own heat capacities. For 19 oxide and nitride films the median was 0.8 too, but that range was 0.5 to 1.6, and it predicted the changes between one laboratory's films no better than assuming none. In–Zn and In–Ga–Zn oxides read 0.45 to 0.75, and no oxide of Hf or Zr could be checked. Other temperatures are nearly unchecked, and the cold values can be much lower still, as Si₃N₄'s was at 100 K.", "at_300_k_w_per_m_k": 0.945, "along_x_y_and_z_at_300_k_w_per_m_k": [1.05, 0.971, 0.813], "by_temperature_w_per_m_k": {"100 K": 0.375, "150 K": 0.58, "200 K": 0.736, "250 K": 0.855, "300 K": 0.945, "400 K": 1.07, "500 K": 1.15, "600 K": 1.19}}, "dielectric_response": {"method": "Perturbation theory in r²SCAN+rVV10 by our DFT code, on a shifted 2×2×2 mesh, with the ions' part from the harmonic modes at Γ. One soft mode can dominate that part in a cell.", "known_error": "These weren't themselves checked against measurements. In 356 oxide cells both constants were a median 2% above those of a method in VASP, whose static constant erred by about 25% against measured oxides. That one was 1.6 to 1.8 times too high for five of nine films with much La or Zr, and only 0.4 to 0.6 of the four highest measured constants, those of Nb₂O₅, SrTa₂O₆, LaLuO₃ and a bismuth borate.", "electronic_dielectric_constant": 3.4, "static_dielectric_constant": 8.38, "mean_born_charges_e": {"N": -2.27, "O": -1.93, "Si": 3.14, "Sr": 2.54}}, "run_times": ["r²SCAN+rVV10 relaxation, perturbation theory with a field and Allen–Feldman sums in our DFT code (102 atoms): 265 s on 16 vCPUs (AMD EPYC)."]}